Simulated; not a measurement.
{"formula": "In2Sn2Bi", "space_group": "P-3m1", "property": "optical response and colour of a metal", "method": {"name": "r²SCAN+rVV10", "program": "dft", "known_error": "In our tests on 21 metals, its reflectance near 633 nm missed the measured one by 4 percentage points in the median, but by 19 to 28 in copper, TiN and AuAl₂, and in an earlier test by 38 in VN."}, "notes": ["The spectrum is that of independent particles, without local fields or spin–orbit coupling. The free electrons' damping isn't calculated, but taken as 0.1 eV. The transitions between bands are smeared by 0.1 eV, and their lifetimes, which would smooth peaks and dips, are left out.", "A reflectance is a flat surface's at normal incidence, and the colour is that of its mirror reflection in daylight. They and ε are means over polarisations. The film is free-standing and has that mean ε, and the sunlight is AM1.5G. The sphere is far smaller than the wavelength, and a value for a range is a mean over photon energy.", "The lowest plasmon is taken as the first energy at which ε₁ rises through zero with an ε₂ under 2, or under 5 if that zero is sharp. The strongest peak of energy loss can lie far higher. Over 8 eV ε₁ often grazes zero, so the plasmon can be many eV wide, and another zero could have counted. Its energy hasn't been tested against measurement."], "values": {"unscreened_plasma_energy_of_free_electrons_eV": 8.13, "least_unscreened_plasma_energy_over_polarisations_eV": 7.28, "polarisation_of_plasmon_and_onset": "across c", "lowest_plasmon_eV": 12.52, "interband_onset_eV": null, "reflectance_percent": {"450 nm": 86, "550 nm": 85, "633 nm": 85, "650 nm": 85}, "permittivity_at_633_nm": {"ε1": -40, "ε2": 28}, "interband_ε2": {"0.5 eV": 209, "0.75 eV": 116, "1 eV": 80, "1.25 eV": 63, "1.5 eV": 44, "2 eV": 26, "3 eV": 7.9, "5 eV": 1.6}, "plasmonic_quality_−ε1/ε2_at_633_nm": 1.4, "colour_CIELAB": {"L*": 94, "a*": 0, "b*": -1, "C*": 1}, "sunlight_absorbed_by_an_opaque_piece_percent": 14, "daylight_through_a_10_nm_film_percent": 10, "width_of_hyperbolic_range_eV": 0.0, "absorption_of_a_small_sphere_in_water_um2_per_um3": {"400 to 700 nm": 4.4, "700 to 1350 nm": 1.3}, "mean_interband_ε2_from_800_to_2500_nm": 92}, "structure": {"cell": {"a": 3.399, "c": 13.704}, "sites": [["In", "2d", "1/3", "2/3", 0.2065], ["Sn", "2d", "1/3", "2/3", 0.5981], ["Bi", "1a", 0, 0, 0]], "relaxed_in": "r²SCAN+rVV10", "starting_structure": "a calculated one from the Alexandria database"}, "ground_state": {"method": "r²SCAN+rVV10", "program": "dft", "energy_above_hull_meV_per_atom": 138, "magnetic_order": "none"}, "notes_on_the_results": {"notes": ["The free electrons' plasma energy is 8.13 eV (8.5 across c and 7.3 along c). The plasmon is given for light polarised across c, where the crystal conducts best. With the transitions between bands, the lowest plasmon lies at 12.52 eV, where that polarisation's ε₁ rises through zero and ε₂, with the free electrons' part, is 0.28.", "For light polarised across c, the ε₂ of the transitions between bands is already over 1 at 0.3 eV, the lowest energy that is looked at, so no onset is given. A clear window, in which it stays under 1 just above the plasmon, is looked for only where the plasmon lies under 5 eV.", "The absorption of a small sphere of it in water has no strong, clear peak between 0.5 and 5 eV, but rises to 58 μm² per μm³ by 5 eV. The sphere's plasmon needs ε₁ near −3.5 and a small ε₂."]}, "run_times": {"this_property": ["r²SCAN+rVV10 single point with independent-particle optics (5 atoms, 676 k-points, 76 bands, k·p interpolation between the k-points): 91 s on 4 vCPUs (Intel Xeon)."]}}